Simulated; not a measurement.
{"formula": "YCuSeS", "space_group": "P3m1", "property": "lattice thermal conductivity", "of": {"temperature_K": 300}, "method": {"name": "the phonons' Boltzmann equation with three-phonon, four-phonon and isotope scattering, and wave-like tunnelling between branches, on forces from r²SCAN", "program": "The DFT code, phono3py 4.13 and FourPhonon 1.3, with our own scripts for the force constants", "known_error": "In our test of r²SCAN near 300 K on 44 crystals that are bonded in three dimensions, it lay typically 13% above single crystals' measured values and 50% above polycrystals', and one in ten was off by a factor of 2."}, "notes": ["The crystal is taken as perfectly ordered, and any mixing of its elements on one kind of site, as in a solid solution, would usually lower the conductivity, and greatly if their masses differ widely.", "The conductivity is a mean over directions, for the perfect lattice as it is at 0 K, whether or not that survives to this temperature.", "The force constants were fitted to the forces in 150 randomly displaced supercells, with Born charges found by perturbation theory with r²SCAN.", "The strongest bonds set the cubic forces' share, which says little of a loosely held atom.", "The carriers' medians are weighted by the heat that each mode carries, and that of the free path needn't be the product of the other two. These medians follow whichever modes still carry the heat, so more scattering can raise them.", "Branches are counted from the lowest at each wavevector.", "The phonons' mesh has 3,971 wavevectors, and a listed mode's share of the heat is that of all its equivalent wavevectors together. The modes nearest Γ also stand for the longer waves that the mesh misses, so their shares, and those of the lowest frequencies, depend on the mesh.", "Tunnelling between branches is in the conductivity, and is left out of the shares of the heat and of the medians.", "Wavevectors q are in the reciprocal axes of the conventional cell.", "The remaining notes are on the crystal's structure and ground state.", "r²SCAN puts Cu's and Ag's filled d levels too high, so such a compound's gap is typically 0.6 to 1.1 eV too narrow, and can close."], "caution": "Some of these results are doubtful; see the notes after them.", "structure": {"cell": {"a": 4.033, "c": 6.194}, "sites": [["Y", "1a", 0, 0, 0], ["Cu", "1b", "1/3", "2/3", 0.413], ["Se", "1c", "2/3", "1/3", 0.2867], ["S", "1b", "1/3", "2/3", 0.7812]], "relaxed_in": "r²SCAN", "starting_structure": "a calculated one, made by putting other elements into a structure from the Materials Project or the Crystallography Open Database and relaxing it with the learned potential PET-OMat"}, "values": {"conductivity_W_per_m_K": 3.4, "conductivity_by_axis_W_per_m_K": {"a": 3.8, "b": 3.8, "c": 2.8}, "isotopically_pure_conductivity_W_per_m_K": 3.5, "conductivity_in_100_nm_grains_W_per_m_K": 1.9, "conductivity_by_axis_within_one_100_nm_grain_W_per_m_K": {"a": 2.2, "b": 2.2, "c": 1.3}, "frequency_below_which_heat_is_carried_in_100_nm_grains_cm-1": {"50%": 47, "90%": 148}, "percent_of_heat_by_the_lowest_three_branches_in_100_nm_grains": 83, "lattice_thermal_diffusivity_mm2_per_s": 1.9, "isochoric_heat_capacity_MJ_per_m3_K": 1.79, "heat_carriers": {"median_free_path_nm": 66, "median_speed_km_per_s": 2.4, "median_lifetime_ps": 25, "percent_of_heat_capacity_that_carries_half_the_heat": 0.4}, "frequency_below_which_heat_is_carried_cm-1": {"50%": 33, "90%": 89}, "percent_of_heat_by_frequency_cm-1": {"0 to 20": 28, "20 to 40": 33, "40 to 60": 20, "60 to 80": 8, "80 to 100": 3, "100 to 120": 2, "120 to 140": 1, "140 to 160": 1, "over 160": 5}, "percent_of_heat_by_branch": {"1": 39, "2": 32, "3": 20, "4": 1, "5": 2, "6": 1, "7 to 12": 5}, "modes_that_carry_the_most_heat": [{"branch": 1, "at": "q = (1/19, 0, 0)", "equivalent_wavevectors": 6, "frequency_cm-1": 11, "speed_km_per_s": 2.4, "lifetime_ps": 270, "percent_of_heat": 5.8}, {"branch": 2, "at": "q = (1/19, 0, 0)", "equivalent_wavevectors": 6, "frequency_cm-1": 14, "speed_km_per_s": 2.8, "lifetime_ps": 160, "percent_of_heat": 4.8}, {"branch": 3, "at": "q = (1/19, 0, 0)", "equivalent_wavevectors": 6, "frequency_cm-1": 26, "speed_km_per_s": 5.1, "lifetime_ps": 43, "percent_of_heat": 4.3}, {"branch": 1, "at": "q = (1/19, 0, 1/11)", "equivalent_wavevectors": 6, "frequency_cm-1": 15, "speed_km_per_s": 2.2, "lifetime_ps": 210, "percent_of_heat": 3.7}, {"branch": 2, "at": "q = (1/19, 0, 1/11)", "equivalent_wavevectors": 6, "frequency_cm-1": 19, "speed_km_per_s": 2.8, "lifetime_ps": 130, "percent_of_heat": 3.5}, {"branch": 1, "at": "q = (0, 1/19, 1/11)", "equivalent_wavevectors": 6, "frequency_cm-1": 19, "speed_km_per_s": 2.8, "lifetime_ps": 110, "percent_of_heat": 2.8}, {"branch": 1, "at": "q = (1/19, 1/19, 0)", "equivalent_wavevectors": 6, "frequency_cm-1": 18, "speed_km_per_s": 2.1, "lifetime_ps": 170, "percent_of_heat": 2.2}, {"branch": 1, "at": "q = (1/19, 1/19, 1/11)", "equivalent_wavevectors": 12, "frequency_cm-1": 25, "speed_km_per_s": 2.7, "lifetime_ps": 53, "percent_of_heat": 2.1}], "heat_capacity_weighted_anharmonic_linewidth_percent_of_frequency": 3.8, "cubic_forces_at_classical_thermal_displacements_percent_of_harmonic": 22, "four_phonon_percent_of_heat_carrying_phonons_scattering": 11, "tunnelling_percent_of_conductivity": 3}, "ground_state": {"method": "r²SCAN", "program": "dft", "energy_above_hull_meV_per_atom": 3, "magnetic_order": "none"}, "notes_on_the_results": {"notes": ["The conductivity would be 13% higher without four-phonon scattering, and 1% lower in the relaxation-time approximation.", "Our own correction for the longest sound waves, which phono3py's mesh samples poorly, gives 14% of the conductivity.", "The grains' walls are taken to scatter every phonon. The conductivity in grains includes 0.11 W/(m K) of tunnelling, which was calculated again with the walls' scattering added to the modes' widths. The values by axis within one grain include tunnelling.", "Tunnelling isn't calculated again for the mean values without four-phonon scattering and with one isotope of each element, but is held at 0.12 W/(m K).", "By the fitted force constants, the lowest optical mode at Γ is 85 cm⁻¹, moving the atoms mostly perpendicular to c, with 50% of its kinetic energy on Cu and 36% on Y; and the lowest mode of the waves that double the cell, at A, is 37 cm⁻¹, moving the atoms mostly perpendicular to c, with 32% of its kinetic energy on Cu, 31% on Y and 28% on Se. Under 40 cm⁻¹ the fit can be off by tens of cm⁻¹, and can hide a weak instability. A mode can be low because its atoms are heavy, so these shares needn't show which atom is held most loosely.", "A separate calculation of its harmonic spectrum, by frozen waves, found no imaginary mode at its own wavevectors."]}, "run_times": {"this_property": ["Drawing of randomly displaced supercells: 1 s on 4 vCPUs (AMD EPYC).", "r²SCAN single point, 144 runs: from 10 s (16 atoms, 16 k-points) to 35 s (28 atoms, 16 k-points) on 4 vCPUs (AMD EPYC), summing to 52 min.", "r²SCAN single point, 10 runs: from 9 s (28 atoms, 18 k-points) to 22 s (32 atoms, 24 k-points) on 16 vCPUs (AMD EPYC), summing to 2.5 min.", "r²SCAN DFPT permittivity and Born charges with their ground state (4 atoms, 240 k-points, further k-points of its own for the field's response): 43 s on 4 vCPUs (AMD EPYC).", "phono3py and FourPhonon, phonon Boltzmann transport with three-phonon scattering and randomly sampled four-phonon processes, after a fit of force constants to given forces (4 atoms, 3,971 three-phonon q-points): 6.5 min on 16 vCPUs (AMD EPYC).", "Together these used 5.9 vCPU-hours."]}}